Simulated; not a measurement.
{"formula": "MnCoP", "space_group": "Pnma", "property": "dilute substitutional solute", "of": {"solute": "Al"}, "method": {"name": "r²SCAN supercell, relaxed in a fixed cell and corrected for its strain", "program": "dft", "known_error": "In pure non-magnetic metals, plain r²SCAN missed 22 measured heats of solution by 0.13 eV on average and up to 0.5, 32 changes of volume by 0.6 Å³ and up to 3.8, with transition metals' the worst, and 18 bindings with a vacancy by 0.07 eV and up to 0.2, and all three heats at saturation were 0.3 to 0.7 eV too high; no compound was checked; no magnet was checked in this functional."}, "notes": ["One atom of Al took the place of one of P or Mn or Co in a ferromagnetic supercell of 72 atoms that repeats every 9.5 Å, and the atoms were relaxed in the fixed cell. Each of three unlike sites was calculated.", "The remaining notes are on the crystal's structure and ground state.", "r²SCAN can give a metal moments that are too large, or that the real one lacks, and can choose the wrong order.", "r²SCAN's large moments on Mn made several metals' volumes over 5% too large in our tests."], "values": {"replaces": "P", "heat_of_solution_from_its_element_eV": 0.1, "chemical_potential_of_the_replaced_atom_for_that_heat_from_its_element_eV": -1.55, "heat_of_solution_at_saturation_eV": 0.94, "change_of_volume_Å3_per_solute_atom": 5.6}, "structure": {"cell": {"a": 5.926, "b": 3.45, "c": 6.631}, "sites": [["Mn", "4c", 0.0263, 0.25, 0.1683], ["Co", "4c", 0.1413, 0.25, 0.5659], ["P", "4c", 0.269, 0.25, 0.8748]], "relaxed_in": "r²SCAN", "starting_structure": "a measured one from the Crystallography Open Database"}, "ground_state": {"method": "r²SCAN", "program": "dft", "energy_above_hull_meV_per_atom": 0, "magnetic_order": "ferromagnetic"}, "notes_on_the_results": {"notes": ["Its heat of solution on P is 0.10 eV, counted from fcc Al (space group Fm-3m). That is for the growth of the host that favours the solute most, with a chemical potential, counted from the element at 0 K, of −1.55 eV for P, in equilibrium with solid MnCo₂ from our own calculations and solid Mn₂Co from our own calculations. The heat would be 0.19 eV on Mn and 1.13 eV on Co, in the growth that favours each. So those differences needn't be site preferences. The Al prefers the site of P to that of Mn by 0.70 eV where the host is grown poorest in P, the site of Mn to that of P by 0.80 eV where it is poorest in Mn, and the site of Mn to that of P by 0.52 eV where it is poorest in Co. At saturation the heat on P is 0.94 eV, with chemical potentials, counted from the elements at 0 K, of −0.67 eV for Al and −1.38 eV for P, in equilibrium with solid CoAl from the Materials Project, solid Mn₂P (structure by analogy) and solid Mn₂Co from our own calculations. That heat depends on how stable solid Mn₂P and solid Mn₂Co really are, for which only a predicted structure was used. The higher the heat at saturation, the less dissolves.", "With the Al on P, relaxing moves the nearest atoms: 4 Co by 0.10 Å outwards on average; 5 Mn by 0.04 Å outwards on average. The Al stays on the site, and as nearest neighbours has 4 Co at 2.30 to 2.33 Å and 5 Mn at 2.50 to 2.54 Å. By the cell's stress and the host's bulk modulus, each atom of Al would swell the crystal by 5.6 Å³, or 50% of a mean atom's volume. For the fixed cell's strain, 0.01 eV has been taken off its energy there. The Al has next to no moment. It changes the crystal's net moment by +1.68 μB.", "On Mn the Al would change the volume by +2.1 Å³, and has 5 P at 2.49 to 2.55 Å, 6 Co at 2.62 to 2.71 Å and 2 Mn at 2.86 Å. On Co it would change the volume by +7.9 Å³, and has 4 P at 2.32 to 2.40 Å, 2 Co at 2.47 Å and 6 Mn at 2.70 to 2.74 Å.", "No site between the atoms was calculated. Each cell was relaxed again after the Al had been pushed 0.3 Å off its place, so that no symmetry could hold it. That gained no more than 0.02 eV. A lower form may still have been missed. Zero-point motion and the entropy of vibrations are left out."]}, "run_times": {"this_property": ["Choice of a supercell: 2 s on 16 vCPUs (AMD EPYC).", "r²SCAN single point, 6 runs (spin-polarised): from 78 s (12 atoms, 1,152 k-points) to 14 min (72 atoms, 192 k-points) on 16 vCPUs (AMD EPYC), summing to 42 min.", "r²SCAN relaxation in a fixed cell, 9 runs (72 atoms, 24 k-points, spin-polarised): from 2.9 min (4 steps) to 6.0 min (5 steps) on 16 vCPUs (AMD EPYC), summing to 36 min.", "Together these used 21 vCPU-hours.", "Its runs, timed or not, include those on the perfect crystal, but not any shared ones behind its elements' energies and its competing phases."]}}